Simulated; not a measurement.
{"formula": "Rb3SnSb3", "space_group": "Cm", "property": "orbital make-up of the electronic states", "method": {"name": "r²SCAN+rVV10, with Löwdin's projections of the states", "program": "our DFT code", "known_error": "In our tests on 61 crystals, our DFT code and VASP agreed within 0.05 eV on a centre and 1 point on a share nine times in ten, but another choice of orbitals often changes a share by 10 to 60% of itself, and typically moves a centre by 0.1 eV, or by 0.3 for an early metal's d and 0.7 for a metal's p."}, "notes": ["Our DFT code projects the states on free atoms' orbitals, made orthogonal by Löwdin's method, and our own script averages over energy, so counts and shares are approximate.", "A shell's centre is the mean energy of the middle 80% of its filled states, over all its element's atoms, and its marks are the means around their 10% and 90% points. Its count includes its share of the bonds, so a formally empty shell has one too.", "Energies are from the Fermi level, and states are counted down to −17 eV. A shell may have gaps between its marks, so its centre is a mean and needn't be a level. Weight in a distant band can pull a mark far out, and the centre too.", "Densities of states are of both spins, and are converged to about 5%, except beside narrow peaks and in dips. Those at the Fermi level are averaged over about 0.1 eV, so beside a steep edge they take in its tail.", "The empty d shell of Rb isn't projected on, though those of Ca, Sr and Ba are. So the other atoms' figures take in part of that weight, and can read up to about a fifth higher than they would beside one of those three.", "The rest of the states lies in shells that aren't named, such as most elements' outer s, or in no orbital, as between the atoms. Most metals' empty p shells aren't projected on, so their neighbours' counts and shares take in part of that weight.", "These states are calculated without spin–orbit coupling, which would split Rb 4p, Sb 5p and Sn 5p."], "caution": "The crystal's structure or ground state is in some doubt; see the notes after the results.", "values": {"filled_shells": {"Rb 4p": {"electrons_per_atom": 6.0, "centre_eV": -12.66, "lower_mark_eV": -12.9, "upper_mark_eV": -12.4}, "Sn 5s": {"electrons_per_atom": 1.6, "centre_eV": -7.09, "lower_mark_eV": -10.2, "upper_mark_eV": -3.0}, "Sn 5p": {"electrons_per_atom": 2.7, "centre_eV": -2.71, "lower_mark_eV": null, "upper_mark_eV": -1.1}, "Sb 5s": {"electrons_per_atom": 1.7, "centre_eV": -9.32, "lower_mark_eV": -11.4, "upper_mark_eV": -5.9}, "Sb 5p": {"electrons_per_atom": 3.8, "centre_eV": -2.48, "lower_mark_eV": -5.8, "upper_mark_eV": -1.0}}, "states_at_the_fermi_level_per_eV_per_atom": 0.017, "mean_states_per_eV_per_atom_in_ranges_from_the_fermi_level": {"−1.5 to 0 eV": 0.4, "−0.3 to 0 eV": 0.036, "0 to 0.3 eV": 0.044, "0 to 1.5 eV": 0.42}, "shares_at_the_fermi_level_percent": {"Sb 5p": 69, "Sn 5p": 9, "Sb 5s": 8, "Sn 5s": 2, "the rest": 13}, "states_at_the_fermi_level_per_eV_per_atom_of_its_element": {"Sn 5s": 0.002, "Sn 5p": 0.01, "Sb 5s": 0.003, "Sb 5p": 0.026}}, "structure": {"cell": {"a": 18.232, "b": 4.339, "c": 7.199, "beta": 96.71}, "sites": [["Rb", "2a", 0, 0, 0], ["Rb", "2a", 0.2894, 0, 0.7418], ["Rb", "2a", 0.586, 0, 0.4981], ["Sn", "2a", 0.2065, 0, 0.2512], ["Sb", "2a", 0.3666, 0, 0.2415], ["Sb", "2a", 0.6678, 0, -0.0041], ["Sb", "2a", 0.918, 0, 0.4863]], "relaxed_in": "r²SCAN+rVV10", "starting_structure": "a calculated one, made by putting other elements into a structure from the Materials Project or the Crystallography Open Database and relaxing it with the learned potential PET-OMat"}, "ground_state": {"method": "r²SCAN+rVV10", "program": "our DFT code", "energy_above_hull_meV_per_atom": 19, "magnetic_order": "none"}, "notes_on_the_results": {"notes": ["Part of Sn 5p lies far down, among the s bands, which pull its lower mark down to −8.2 eV, so that isn't given as a value.", "Within 1.5 eV of the Fermi level the density of states, per eV and atom and averaged over about 0.1 eV, is highest (1.07) at +1.40 eV. Within 1.5 eV of the Fermi level it is lowest (0.011) at +0.05 eV.", "The remaining notes are on the crystal's structure and ground state.", "The ground state's bands, in r²SCAN+rVV10, touch or overlap only slightly, and that functional can close a real gap."]}, "run_times": {"this_property": ["Our DFT code, r²SCAN+rVV10 single point with density of states (7 atoms, 196 k-points, 2,304-point k-mesh for the density of states): 1.9 min on 16 vCPUs (Intel Xeon)."]}}